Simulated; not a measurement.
{"formula": "SrCaPd10", "space_group": "Pmmm", "property": "Bader charges", "method": {"name": "r²SCAN, with Bader's analysis of the density", "program": "our DFT code", "known_error": "In our tests on over 100 crystals, our DFT code's and VASP's mean charges of an element differed by 0.01 e in the median, and by about 0.3 e at most, in perchlorates, where our DFT code's match a calculation with all the electrons."}, "notes": ["Sites are numbered by element in the order of the structure's list, and are given only where an element's atoms differ by 0.05 e or more.", "A Bader charge is not an oxidation state: in a salt it's usually smaller, and in an alloy it also counts how the atoms share the space.", "Our own script averages the atoms' charges, and gives any maximum of the density on a bond between two like atoms of a non-metal or metalloid to those atoms.", "Electrons between the atoms, as in an electride, count as an atom's unless the density has a maximum there."], "structure": {"cell": {"a": 4.41, "b": 5.349, "c": 9.274}, "sites": [["Sr", "1a", 0, 0, 0], ["Ca", "1g", 0, 0.5, 0.5], ["Pd", "1d", 0.5, 0, 0.5], ["Pd", "1f", 0.5, 0.5, 0], ["Pd", "2q", 0, 0, 0.3379], ["Pd", "2r", 0, 0.5, 0.1726], ["Pd", "4v", 0.5, 0.2507, 0.2524]], "relaxed_in": "r²SCAN", "starting_structure": "a calculated one from the Alexandria database"}, "values": {"mean_charges_e": {"Sr": 1.44, "Ca": 1.48, "Pd": -0.29}, "charges_of_unlike_sites_e": {"Pd1": -0.26, "Pd2": -0.29, "Pd3": -0.32, "Pd4": -0.32, "Pd5": -0.27}, "mean_basin_volumes_Å3": {"Sr": 17.7, "Ca": 13.8, "Pd": 18.7}}, "ground_state": {"method": "r²SCAN", "program": "our DFT code", "energy_above_hull_meV_per_atom": 7, "magnetic_order": "none"}, "run_times": {"this_property": ["Our DFT code, r²SCAN single point with Bader charges (12 atoms, 392 k-points): 33 s on 4 vCPUs (AMD EPYC)."]}}